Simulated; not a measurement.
{"material": "amorphous SiO₂/largely crystalline HfO₂ with an oxide layer of U", "family": "dipole layers between amorphous silica and largely crystalline hafnia", "design": {"dopant": "U", "codopant": null, "share": 50}, "added_cations_1e14_per_cm2": {"U": 7.26}, "method": "Learned potentials made this structure. NEP89 quenched the two films, and PET-MAD relaxed them, and then, with every mass set to 25 u, melted the middle of the stack at 5000 K, held it at 3200 K for 4.5 ps, cooled it to 1400 K in 9 ps and then to 100 K, and relaxed it. r²SCAN at 500 eV (PAW, Γ point, dipole correction) then relaxed it for up to 12 steps, towards 0.12 eV/Å. Atoms tagged 0 stayed where the potentials put them, and those tagged 2 moved as one body. The undoped stacks' and crystalline oxides' values were calculated beforehand in the DFT code, with the same PAW files. A threshold shift is the vacuum step of a blank, which is the same stack with a layer of HfO₂, less this stack's.", "check_against_measurements": "This method missed its check: for six elements, differences between mean shifts were 0.32 V off, where 0.25 was allowed and predicting no change gives 0.44. That supports a large change's direction, and not its size. The other quantities are unchecked. No measured shift was compared for U.", "limits": "There is no silicon channel, gate metal or fixed charge, and the layer was put at the interface by hand. The potentials have no explicit long-range electrostatics. PET-MAD's energies favour large dipoles more than r²SCAN's do, so it probably exaggerates differences between layers. The slab's free faces can set its gap. The melt's height is fixed by an assumed volume for each oxide, which the added thickness mostly repeats.", "note": "This is one small glass. Its step scatters from glass to glass by 0.6 to 1.2 V, depending on the layer, so only the mean of many is a prediction. A state's shares are as the DFT code divides it among the atoms, and another division would give other shares.", "zero_of_the_shifts": "The blank only adds HfO₂ to HfO₂, which should shift nothing, yet its vacuum step lies 0.26 ± 0.05 V from that of the stack with no layer, for an unknown cause. So the zero of these shifts is unsure by about that much, and those from the blank were mostly more negative than the measured ones.", "threshold_shift_of_all_cells_V": {"mean": -0.264, "standard_error": 0.067, "cells": 119, "mean_from_the_stack_with_no_layer": -0.005}, "r2SCAN": {"vacuum_step_hafnia_less_silica_eV": -0.575, "slab_gap_eV": 1.498, "highest_filled_state_shares": {"O": 0.94, "Si": 0.0, "Hf": 0.05, "U": 0.01}, "lowest_empty_state_shares": {"O": 0.1, "Si": 0.0, "Hf": 0.0, "U": 0.9}, "threshold_shift_V": -0.886, "largest_force_left_eV_per_angstrom": 0.108, "dopants": {"U": {"effective_coordination_number": 4.61, "oxygen_bond_angstrom": 2.018, "share_of_its_oxygens_on_Si": 0.15, "share_of_its_oxygens_on_Hf": 0.5}}, "Si_O_Si_bridges": 44, "oxygens_on_one_Si": 8, "O_O_bonds": 0}, "structure_from_the_learned_potentials": {"cell_angstrom": [10.5, 10.5, 31.0], "elements": "O Si O O O O O O O O O O O Si Si Si O O Si Si O O O O Si Si O Si Si O Si O Si O O O O Si O Si Si O O O Si O O O O O Si O O O O O O O Si O Si O Si O O Si Si Si Si O O O Hf O O Hf Hf O O O O O O O O O O O O Hf O O O Hf O Hf O O O O O O Hf O Hf O O Hf Hf Hf O O Hf O O O Hf Hf O O O O Hf O Hf Hf O Hf O Hf O Hf O O Hf Hf O O O Hf O O O Hf U O O O O O O U O U U O O O O O U O O O O O U O O O O O U U O O", "tags": "01100111000100001100110111110001100100111000001010010110000111100011001111121122222111212221111211212221112211212222112211212122112221122211121211111111111111111111111111111111", "positions_angstrom": [[9.02, 7.674, 6.328], [7.22, 8.053, 12.314], [9.333, 6.232, 18.574], [6.569, 7.898, 8.938], [5.704, 0.952, 7.98], [3.281, 8.964, 12.617], [7.295, 6.485, 12.756], [2.53, 1.963, 9.586], [7.184, 9.766, 6.39], [5.627, 4.313, 5.762], [6.888, 3.154, 7.647], [1.309, 3.504, 11.507], [9.786, 10.264, 6.288], [10.114, 6.482, 6.666], [3.222, 9.884, 6.608], [6.782, 3.162, 6.019], [4.354, 6.69, 13.404], [5.681, 8.314, 11.829], [4.653, 4.762, 7.028], [9.652, 3.538, 6.303], [5.875, 5.765, 10.691], [3.545, 7.047, 10.864], [3.261, 10.345, 8.161], [5.842, 2.373, 10.038], [6.58, 5.205, 12.062], [2.428, 6.247, 10.029], [2.09, 10.111, 10.613], [4.212, 7.716, 12.185], [9.175, 4.836, 8.925], [6.327, 1.685, 5.528], [5.993, 0.391, 6.456], [6.957, 10.405, 10.167], [3.132, 10.375, 11.87], [0.166, 2.249, 6.161], [3.303, 5.57, 6.604], [9.737, 4.413, 10.355], [5.41, 5.811, 7.994], [2.508, 6.942, 7.02], [4.534, 0.324, 11.168], [6.633, 3.044, 13.097], [7.617, 8.997, 9.617], [2.224, 7.022, 8.613], [3.272, 8.268, 6.528], [9.987, 6.098, 8.258], [8.67, 9.215, 6.819], [1.891, 0.118, 5.987], [8.158, 8.276, 10.972], [4.352, 3.371, 7.865], [6.566, 1.538, 12.35], [10.084, 5.055, 5.856], [0.534, 0.724, 6.691], [1.096, 6.142, 10.948], [1.067, 7.062, 6.309], [3.727, 3.048, 11.647], [7.678, 3.947, 12.183], [8.748, 9.251, 8.44], [8.274, 3.358, 5.447], [9.363, 3.619, 7.886], [5.638, 2.512, 8.453], [2.355, 4.804, 13.754], [5.975, 0.979, 10.902], [5.509, 4.25, 12.923], [0.3, 4.826, 11.484], [4.597, 10.316, 5.888], [0.81, 0.624, 8.32], [6.348, 6.304, 9.194], [2.632, 3.275, 10.502], [4.454, 6.559, 15.031], [2.168, 0.381, 9.21], [7.698, 5.417, 9.189], [5.746, 3.664, 19.92], [2.82, 4.682, 9.701], [0.053, 2.455, 20.073], [5.237, 7.904, 15.548], [7.366, 9.334, 21.819], [2.094, 0.833, 25.12], [2.1, 10.05, 21.434], [3.735, 0.857, 21.197], [3.843, 7.231, 25.552], [3.843, 10.038, 25.493], [7.342, 10.04, 25.5], [7.345, 1.982, 25.551], [3.844, 4.789, 25.498], [7.57, 6.034, 20.893], [1.011, 4.895, 16.845], [0.207, 3.48, 21.867], [9.083, 4.836, 23.544], [5.369, 0.02, 14.476], [9.092, 7.557, 23.737], [9.092, 0.835, 25.123], [5.592, 10.084, 23.539], [0.37, 8.943, 21.906], [2.031, 3.432, 20.023], [5.553, 10.165, 21.327], [3.579, 9.843, 16.911], [2.094, 6.083, 25.125], [0.658, 0.807, 20.992], [2.503, 9.031, 19.735], [9.082, 10.084, 23.539], [6.135, 1.188, 20.249], [7.341, 4.791, 25.506], [5.592, 4.835, 23.543], [5.594, 0.834, 25.124], [4.061, 7.429, 17.987], [5.63, 4.957, 21.477], [3.914, 8.834, 21.891], [3.843, 1.979, 25.55], [0.344, 3.42, 24.025], [2.544, 5.928, 17.601], [2.053, 5.018, 21.348], [2.091, 4.831, 23.542], [6.953, 4.135, 17.711], [3.845, 8.669, 24.022], [2.094, 2.305, 23.733], [5.594, 7.556, 23.739], [2.091, 10.08, 23.537], [3.91, 7.472, 20.223], [9.118, 4.935, 21.484], [0.341, 10.039, 25.49], [0.344, 7.231, 25.55], [8.814, 1.216, 20.145], [6.72, 2.605, 14.646], [0.344, 8.668, 24.021], [10.225, 5.089, 12.959], [7.343, 3.425, 24.028], [9.216, 9.905, 21.087], [7.345, 7.233, 25.553], [3.844, 3.42, 24.024], [5.383, 2.062, 17.972], [7.351, 2.332, 19.049], [0.345, 1.98, 25.549], [9.092, 6.086, 25.128], [5.596, 2.307, 23.738], [7.308, 3.771, 22.037], [7.264, 5.718, 18.886], [5.594, 6.084, 25.128], [9.094, 2.308, 23.736], [0.342, 4.79, 25.496], [3.822, 6.149, 21.752], [5.286, 3.612, 16.552], [3.968, 3.62, 21.776], [2.093, 7.554, 23.735], [2.983, 6.478, 15.7], [7.343, 8.674, 24.024], [5.471, 8.695, 17.445], [8.297, 1.628, 17.377], [5.332, 9.036, 19.618], [1.206, 7.783, 17.511], [7.165, 7.326, 17.707], [2.438, 6.155, 19.624], [9.251, 9.253, 16.484], [2.795, 2.963, 13.573], [2.604, 0.96, 12.941], [9.455, 7.882, 17.644], [1.904, 9.877, 17.77], [9.262, 3.708, 15.835], [5.334, 5.303, 15.508], [3.824, 4.289, 17.744], [8.881, 0.851, 14.577], [0.31, 5.967, 21.377], [0.306, 5.072, 15.004], [3.955, 2.721, 15.143], [9.863, 6.631, 15.574], [0.922, 0.558, 16.139], [8.831, 3.777, 19.762], [7.634, 9.074, 13.47], [7.107, 0.305, 14.632], [2.851, 1.262, 18.719], [6.68, 10.0, 16.817], [5.451, 6.211, 19.75], [8.96, 8.744, 19.53], [0.292, 10.126, 18.544], [10.041, 1.957, 16.307], [4.033, 2.46, 19.658], [0.334, 2.469, 18.071], [0.947, 3.019, 14.798]]}, "structure_after_r2SCAN": {"cell_angstrom": [10.5, 10.5, 31.0], "elements": "O Si O O O O O O O O O O O Si Si Si O O Si Si O O O O Si Si O Si Si O Si O Si O O O O Si O Si Si O O O Si O O O O O Si O O O O O O O Si O Si O Si O O Si Si Si Si O O O Hf O O Hf Hf O O O O O O O O O O O O Hf O O O Hf O Hf O O O O O O Hf O Hf O O Hf Hf Hf O O Hf O O O Hf Hf O O O O Hf O Hf Hf O Hf O Hf O Hf O O Hf Hf O O O Hf O O O Hf U O O O O O O U O U U O O O O O U O O O O O U O O O O O U U O O", "tags": "01100111000100001100110111110001100100111000001010010110000111100011001111121122222111212221111211212221112211212222112211212122112221122211121211111111111111111111111111111111", "positions_angstrom": [[9.02, 7.674, 6.328], [7.259, 8.032, 12.26], [9.677, 6.257, 18.425], [6.569, 7.898, 8.938], [5.704, 0.952, 7.98], [3.356, 8.957, 12.598], [7.292, 6.473, 12.731], [2.538, 1.965, 9.536], [7.184, 9.766, 6.39], [5.627, 4.313, 5.762], [6.888, 3.154, 7.647], [1.332, 3.482, 11.467], [9.786, 10.264, 6.288], [10.114, 6.482, 6.666], [3.222, 9.884, 6.608], [6.782, 3.162, 6.019], [4.493, 6.646, 13.28], [5.735, 8.329, 11.75], [4.653, 4.762, 7.028], [9.652, 3.538, 6.303], [5.854, 5.75, 10.676], [3.567, 7.063, 10.815], [3.261, 10.345, 8.161], [5.884, 2.367, 10.029], [6.57, 5.196, 12.035], [2.43, 6.249, 10.021], [2.115, 10.132, 10.625], [4.274, 7.719, 12.115], [9.175, 4.836, 8.925], [6.327, 1.685, 5.528], [5.993, 0.391, 6.456], [7.0, 10.39, 10.155], [3.185, 10.373, 11.86], [0.166, 2.249, 6.161], [3.303, 5.57, 6.604], [9.76, 4.414, 10.342], [5.41, 5.811, 7.994], [2.508, 6.942, 7.02], [4.578, 0.324, 11.142], [6.734, 3.027, 13.028], [7.633, 8.978, 9.607], [2.224, 7.022, 8.613], [3.272, 8.268, 6.528], [9.987, 6.098, 8.258], [8.67, 9.215, 6.819], [1.891, 0.118, 5.987], [8.207, 8.23, 10.931], [4.352, 3.371, 7.865], [6.647, 1.521, 12.308], [10.084, 5.055, 5.856], [0.534, 0.724, 6.691], [1.12, 6.132, 10.967], [1.067, 7.062, 6.309], [3.766, 3.064, 11.539], [7.706, 3.971, 12.1], [8.748, 9.251, 8.44], [8.274, 3.358, 5.447], [9.363, 3.619, 7.886], [5.638, 2.512, 8.453], [2.455, 4.812, 13.623], [6.022, 0.965, 10.87], [5.535, 4.166, 12.879], [0.325, 4.801, 11.476], [4.597, 10.316, 5.888], [0.81, 0.624, 8.32], [6.348, 6.304, 9.194], [2.623, 3.281, 10.437], [4.697, 6.532, 14.899], [2.168, 0.381, 9.21], [7.698, 5.417, 9.189], [6.198, 3.733, 19.688], [2.805, 4.694, 9.654], [0.424, 2.443, 19.855], [5.513, 7.876, 15.386], [7.745, 9.34, 21.607], [2.491, 0.808, 24.91], [2.455, 10.037, 21.236], [4.112, 0.846, 21.056], [4.24, 7.207, 25.341], [4.24, 10.014, 25.282], [7.739, 10.016, 25.29], [7.742, 1.958, 25.34], [4.241, 4.765, 25.287], [7.933, 6.02, 20.712], [1.25, 4.886, 16.748], [0.597, 3.472, 21.635], [9.481, 4.811, 23.334], [5.537, 0.05, 14.421], [9.49, 7.533, 23.526], [9.49, 0.811, 24.912], [5.989, 10.059, 23.328], [0.756, 8.936, 21.685], [2.384, 3.438, 19.784], [5.933, 10.134, 21.151], [4.022, 9.855, 16.78], [2.491, 6.059, 24.914], [1.013, 0.804, 20.8], [2.865, 9.024, 19.538], [9.48, 10.06, 23.328], [6.445, 1.226, 20.103], [7.739, 4.767, 25.295], [5.99, 4.811, 23.333], [5.992, 0.81, 24.914], [4.351, 7.398, 17.819], [6.064, 4.976, 21.265], [4.303, 8.815, 21.677], [4.24, 1.955, 25.34], [0.742, 3.396, 23.814], [2.83, 5.876, 17.468], [2.387, 4.997, 21.155], [2.488, 4.807, 23.332], [7.304, 4.123, 17.465], [4.243, 8.645, 23.811], [2.492, 2.28, 23.522], [5.991, 7.532, 23.528], [2.488, 10.056, 23.327], [4.266, 7.44, 20.044], [9.49, 4.922, 21.289], [0.738, 10.015, 25.28], [0.742, 7.207, 25.34], [9.161, 1.228, 19.962], [6.892, 2.611, 14.575], [0.741, 8.644, 23.81], [10.236, 5.026, 12.95], [7.741, 3.401, 23.817], [9.603, 9.936, 20.94], [7.742, 7.209, 25.342], [4.242, 3.396, 23.814], [5.694, 2.064, 17.828], [7.692, 2.343, 18.904], [0.742, 1.956, 25.339], [9.489, 6.061, 24.917], [5.993, 2.283, 23.528], [7.71, 3.744, 21.817], [7.644, 5.665, 18.683], [5.992, 6.06, 24.918], [9.491, 2.284, 23.526], [0.74, 4.765, 25.285], [4.21, 6.091, 21.551], [5.606, 3.608, 16.406], [4.371, 3.55, 21.508], [2.491, 7.53, 23.524], [3.244, 6.44, 15.583], [7.74, 8.65, 23.814], [5.803, 8.612, 17.299], [8.568, 1.573, 17.18], [5.696, 9.035, 19.415], [1.548, 7.822, 17.331], [7.529, 7.286, 17.478], [2.755, 6.175, 19.47], [9.605, 9.314, 16.332], [3.022, 2.984, 13.511], [2.708, 0.983, 12.926], [9.795, 7.929, 17.505], [2.3, 9.872, 17.585], [9.562, 3.607, 15.686], [5.608, 5.283, 15.322], [4.15, 4.328, 17.569], [9.061, 0.814, 14.428], [0.68, 5.966, 21.213], [0.472, 5.003, 14.934], [4.172, 2.71, 15.071], [10.096, 6.609, 15.464], [1.356, 0.539, 15.921], [9.196, 3.785, 19.531], [7.695, 9.085, 13.381], [7.276, 0.302, 14.575], [3.203, 1.202, 18.621], [6.99, 9.964, 16.671], [5.846, 6.261, 19.539], [9.308, 8.794, 19.362], [0.653, 10.155, 18.309], [10.315, 1.755, 16.149], [4.403, 2.418, 19.578], [0.646, 2.37, 17.84], [1.194, 2.95, 14.661]]}, "run_times": ["melt and quench of 2 cells with the learned potential PET-MAD, 64 runs (176 atoms): 2,322 to 5,152 s each on 4 vCPUs (AMD EPYC, Intel Xeon).", "r²SCAN relaxation, 127 runs (176 atoms): 468 to 9,899 s each on 16 vCPUs (AMD EPYC, Intel Xeon).", "HSE06 single point, 4 runs (176 atoms): 691 to 1,403 s each on 16 vCPUs (AMD EPYC, Intel Xeon)."]}